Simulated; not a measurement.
{"material": "amorphous SiO₂/largely crystalline HfO₂ with an oxide layer of 75% Yb and 25% Mg", "family": "dipole layers between amorphous silica and largely crystalline hafnia", "design": {"dopant": "Mg", "codopant": "Yb", "share": 75}, "added_cations_1e14_per_cm2": {"Mg": 1.81, "Yb": 5.44}, "method": "Learned potentials made this structure. NEP89 quenched the two films, and PET-MAD relaxed them, and then, with every mass set to 25 u, melted the middle of the stack at 5000 K, held it at 3200 K for 4.5 ps, cooled it to 1400 K in 9 ps and then to 100 K, and relaxed it. r²SCAN in VASP at 420 eV (PAW, Γ point, dipole correction) then relaxed it for up to 12 steps, towards 0.12 eV/Å. Atoms tagged 0 stayed where the potentials put them, and those tagged 2 moved as one body. A threshold shift is the vacuum step of a blank, which is the same stack with a layer of HfO₂, less this stack's. The learned potential is poor for open 4f shells, so it melted Lu in place of Yb, and only the DFT relaxation tells the two apart. There Yb is trivalent, with its 4f electrons held in the core, so their levels are left out of the gap. Our DFT code has no PAW file of Eu, Gd or Yb with 4f in the core, so VASP calculated these cells. The undoped ones are our DFT code's.", "check_against_measurements": "This method missed its check: for six elements, differences between mean shifts were 0.32 V off, where 0.25 was allowed and predicting no change gives 0.44. That supports a large change's direction, and not its size. The other quantities are unchecked. No measured shift was compared for Yb.", "limits": "There is no silicon channel, gate metal or fixed charge, and the layer was put at the interface by hand. The potentials have no explicit long-range electrostatics. PET-MAD's energies favour large dipoles more than r²SCAN's do, so it probably exaggerates differences between layers. The slab's free faces can set its gap. The melt's height is fixed by an assumed volume for each oxide, which the added thickness mostly repeats.", "note": "This is one small glass. Its step scatters from glass to glass by 0.6 to 1.2 V, depending on the layer, so only the mean of many is a prediction. A state's shares are of its weight inside VASP's PAW spheres, and another division would give other shares.", "zero_of_the_shifts": "The blank only adds HfO₂ to HfO₂, which should shift nothing, yet its vacuum step lies 0.26 ± 0.05 V from that of the stack with no layer, for an unknown cause. So the zero of these shifts is unsure by about that much, and those from the blank were mostly more negative than the measured ones.", "threshold_shift_of_all_cells_V": {"mean": -0.277, "standard_error": 0.067, "cells": 126, "mean_from_the_stack_with_no_layer": -0.003}, "r2SCAN": {"vacuum_step_hafnia_less_silica_eV": -2.401, "slab_gap_eV": 3.882, "highest_filled_state_shares": {"O": 0.91, "Si": 0.0, "Hf": 0.0, "Yb": 0.08, "Mg": 0.0}, "lowest_empty_state_shares": {"O": 0.13, "Si": 0.0, "Hf": 0.87, "Yb": 0.0, "Mg": 0.0}, "threshold_shift_V": 0.544, "largest_force_left_eV_per_angstrom": 0.191, "dopants": {"Mg": {"effective_coordination_number": 4.12, "oxygen_bond_angstrom": 2.047, "share_of_its_oxygens_on_Si": 0.22, "share_of_its_oxygens_on_Hf": 0.67}, "Yb": {"effective_coordination_number": 4.76, "oxygen_bond_angstrom": 2.199, "share_of_its_oxygens_on_Si": 0.52, "share_of_its_oxygens_on_Hf": 0.55}}, "Si_O_Si_bridges": 42, "oxygens_on_one_Si": 12, "O_O_bonds": 0}, "structure_from_the_learned_potentials": {"cell_angstrom": [10.5, 10.5, 29.0], "elements": "O O Si O Si O O O O O Si Si O O O O O O O Si O O Si O O O O O Si O O O O Si O Si O Si O O Si O O O Si O O O Si O Si Si Si Si Si O O O O O O O O O Si Si Si Si O Si O Si Hf O O O Hf Hf O O O O O O Hf Hf O O O O O O O O O O O O O O O Hf Hf O O Hf Hf O O Hf Hf O O O Hf O O Hf Hf Hf O Hf O O O O O Hf O O Hf Hf O Hf O O O O Hf Hf O O Hf Hf O O O Yb Mg O O Yb Yb O O O Mg Yb Yb Yb O O O", "tags": "0001001101111000001110110011010100000101011001001011111111001111100000001122122121212221211112212222221121111222212211221121211222112111121211121111111111111111111", "positions_angstrom": [[3.497, 2.172, 6.405], [4.709, 10.22, 8.732], [0.591, 2.062, 8.767], [7.426, 2.578, 9.393], [2.102, 1.363, 6.415], [1.678, 7.81, 5.308], [0.831, 2.052, 10.359], [4.978, 2.166, 16.456], [9.574, 1.588, 8.424], [8.566, 0.749, 10.849], [6.944, 4.034, 9.887], [9.399, 5.322, 11.594], [5.615, 3.971, 10.831], [1.025, 2.388, 5.75], [9.637, 4.157, 6.498], [4.038, 8.484, 5.96], [7.383, 0.137, 8.374], [5.687, 0.768, 6.565], [4.65, 7.364, 11.178], [4.102, 4.441, 11.119], [10.128, 6.194, 10.442], [10.448, 8.305, 9.04], [4.572, 0.998, 9.695], [8.081, 4.666, 10.839], [1.365, 6.654, 7.688], [8.922, 6.267, 8.119], [8.083, 7.831, 10.216], [2.344, 7.777, 9.956], [2.509, 8.99, 6.066], [8.852, 6.33, 12.786], [2.26, 10.498, 5.54], [3.086, 0.806, 10.274], [4.19, 7.248, 8.336], [8.236, 1.189, 9.242], [9.948, 6.637, 5.773], [6.011, 10.142, 7.707], [7.526, 5.428, 6.078], [3.745, 6.974, 9.858], [5.747, 3.474, 6.48], [6.047, 9.436, 12.489], [4.978, 2.168, 7.02], [4.812, 6.843, 16.139], [3.096, 3.2, 11.267], [4.911, 2.234, 8.663], [9.001, 5.64, 6.627], [5.824, 6.772, 13.565], [5.216, 6.1, 6.44], [1.629, 1.094, 7.964], [2.24, 1.863, 11.107], [0.963, 3.523, 8.127], [4.363, 6.836, 12.74], [9.318, 7.178, 9.425], [2.897, 1.043, 13.956], [5.733, 0.471, 12.506], [5.921, 6.144, 15.135], [3.562, 5.365, 9.914], [3.28, 7.596, 13.591], [1.938, 1.359, 12.609], [6.573, 4.87, 8.533], [2.074, 9.091, 7.618], [3.983, 5.253, 12.508], [5.516, 1.066, 10.998], [8.884, 9.676, 13.061], [4.468, 0.896, 13.487], [8.631, 0.713, 12.524], [6.244, 4.941, 6.926], [4.938, 7.596, 6.968], [1.471, 7.997, 8.613], [6.199, 8.6, 7.24], [1.042, 6.544, 6.089], [1.518, 5.007, 5.805], [0.704, 3.779, 6.525], [9.918, 8.989, 19.515], [4.413, 2.636, 19.662], [6.285, 6.489, 21.877], [9.785, 3.966, 21.688], [6.145, 3.855, 19.584], [8.035, 5.374, 22.17], [8.031, 9.253, 23.623], [6.125, 10.286, 17.893], [6.285, 3.964, 21.686], [9.45, 7.362, 18.498], [2.785, 6.488, 21.879], [8.164, 1.364, 16.126], [4.534, 5.374, 22.169], [1.033, 0.126, 22.155], [8.038, 6.814, 23.69], [0.247, 7.941, 15.179], [9.784, 1.245, 21.869], [10.069, 4.777, 17.805], [0.402, 1.63, 16.216], [7.097, 1.292, 13.09], [2.618, 7.551, 17.769], [4.532, 9.254, 23.627], [4.535, 6.813, 23.692], [8.06, 4.763, 19.885], [6.282, 9.217, 21.674], [4.533, 4.0, 23.638], [9.785, 6.491, 21.868], [4.532, 1.558, 23.684], [9.785, 9.22, 21.672], [6.285, 7.963, 23.26], [7.994, 0.776, 18.013], [4.384, 7.915, 19.702], [2.785, 9.214, 21.673], [2.699, 9.006, 19.459], [9.55, 3.218, 16.497], [6.714, 2.117, 18.792], [2.72, 2.513, 14.667], [1.034, 5.374, 22.168], [9.785, 7.962, 23.254], [1.035, 4.0, 23.64], [1.034, 1.557, 23.686], [1.082, 5.135, 19.988], [2.785, 7.963, 23.26], [2.784, 1.241, 21.868], [8.025, 10.032, 19.865], [4.534, 1.224, 18.216], [9.785, 2.707, 23.267], [6.284, 2.706, 23.266], [2.801, 10.495, 18.008], [1.081, 1.176, 18.156], [8.033, 4.0, 23.642], [7.483, 6.429, 15.566], [2.783, 3.964, 21.684], [4.475, 5.189, 20.063], [5.373, 4.547, 15.107], [4.533, 0.125, 22.154], [1.03, 6.813, 23.69], [6.284, 1.241, 21.871], [9.972, 3.856, 19.619], [2.794, 3.84, 19.476], [8.034, 1.558, 23.688], [4.562, 6.518, 18.217], [1.089, 7.919, 19.861], [5.97, 5.001, 18.004], [9.914, 10.206, 17.855], [1.033, 9.252, 23.626], [3.499, 3.848, 16.064], [8.034, 0.128, 22.154], [1.017, 10.44, 19.942], [4.53, 10.426, 19.989], [6.104, 9.08, 19.545], [2.784, 2.707, 23.264], [6.519, 7.466, 18.482], [3.217, 4.954, 17.828], [2.716, 2.528, 17.687], [6.596, 2.652, 15.282], [0.837, 6.508, 18.502], [2.099, 10.35, 14.671], [10.044, 4.383, 14.976], [7.932, 5.99, 17.716], [10.481, 10.132, 14.914], [10.446, 4.258, 12.147], [7.745, 3.902, 16.477], [2.3, 5.176, 15.288], [9.485, 6.35, 14.66], [7.613, 8.068, 12.21], [0.67, 3.188, 13.69], [2.361, 7.293, 15.445], [9.441, 2.248, 18.475], [1.132, 2.606, 19.65], [9.761, 1.507, 13.404]]}, "structure_after_r2SCAN": {"cell_angstrom": [10.5, 10.5, 29.0], "elements": "O O Si O Si O O O O O Si Si O O O O O O O Si O O Si O O O O O Si O O O O Si O Si O Si O O Si O O O Si O O O Si O Si Si Si Si Si O O O O O O O O O Si Si Si Si O Si O Si Hf O O O Hf Hf O O O O O O Hf Hf O O O O O O O O O O O O O O O Hf Hf O O Hf Hf O O Hf Hf O O O Hf O O Hf Hf Hf O Hf O O O O O Hf O O Hf Hf O Hf O O O O Hf Hf O O Hf Hf O O O Yb Mg O O Yb Yb O O O Mg Yb Yb Yb O O O", "tags": "0001001101111000001110110011010100000101011001001011111111001111100000001122122121212221211112212222221121111222212211221121211222112111121211121111111111111111111", "positions_angstrom": [[3.497, 2.172, 6.405], [4.709, 10.22, 8.732], [0.591, 2.062, 8.767], [7.412, 2.564, 9.415], [2.102, 1.363, 6.415], [1.678, 7.81, 5.308], [0.807, 2.033, 10.355], [4.916, 2.069, 16.168], [9.574, 1.588, 8.424], [8.55, 0.7, 10.822], [6.901, 4.015, 9.881], [9.392, 5.288, 11.508], [5.555, 3.93, 10.81], [1.025, 2.388, 5.75], [9.637, 4.157, 6.498], [4.038, 8.484, 5.96], [7.383, 0.137, 8.374], [5.687, 0.768, 6.565], [4.69, 7.311, 11.042], [4.031, 4.392, 11.076], [10.125, 6.174, 10.382], [10.448, 8.305, 9.04], [4.555, 0.997, 9.671], [8.028, 4.663, 10.829], [1.365, 6.654, 7.688], [8.922, 6.267, 8.119], [8.077, 7.836, 10.179], [2.327, 7.734, 9.956], [2.509, 8.99, 6.066], [8.857, 6.3, 12.695], [2.26, 10.498, 5.54], [3.065, 0.79, 10.217], [4.19, 7.248, 8.336], [8.236, 1.189, 9.242], [9.948, 6.637, 5.773], [6.011, 10.142, 7.707], [7.526, 5.428, 6.078], [3.706, 6.906, 9.803], [5.747, 3.474, 6.48], [6.031, 9.348, 12.408], [4.978, 2.168, 7.02], [4.711, 6.67, 15.847], [3.036, 3.146, 11.335], [4.911, 2.234, 8.663], [9.001, 5.64, 6.627], [5.835, 6.708, 13.362], [5.216, 6.1, 6.44], [1.629, 1.094, 7.964], [2.207, 1.793, 11.086], [0.963, 3.523, 8.127], [4.365, 6.839, 12.583], [9.318, 7.186, 9.4], [2.837, 0.869, 13.869], [5.692, 0.372, 12.44], [5.872, 6.005, 14.881], [3.498, 5.295, 9.849], [3.312, 7.659, 13.415], [1.886, 1.18, 12.535], [6.573, 4.87, 8.533], [2.074, 9.091, 7.618], [3.901, 5.273, 12.419], [5.485, 1.041, 10.978], [8.873, 9.668, 13.049], [4.426, 0.742, 13.431], [8.618, 0.701, 12.477], [6.244, 4.941, 6.926], [4.938, 7.596, 6.968], [1.471, 7.997, 8.613], [6.199, 8.6, 7.24], [1.042, 6.544, 6.089], [1.518, 5.007, 5.805], [0.704, 3.779, 6.525], [9.807, 8.829, 19.074], [4.31, 2.478, 19.283], [6.159, 6.306, 21.446], [9.659, 3.783, 21.256], [6.022, 3.654, 19.181], [7.908, 5.19, 21.738], [7.904, 9.07, 23.192], [6.017, 10.111, 17.492], [6.158, 3.781, 21.254], [9.321, 7.2, 18.105], [2.658, 6.305, 21.448], [8.075, 1.234, 15.79], [4.408, 5.191, 21.738], [0.907, -0.057, 21.724], [7.911, 6.631, 23.258], [0.21, 7.789, 14.994], [9.657, 1.062, 21.438], [9.923, 4.604, 17.471], [0.343, 1.546, 15.921], [7.045, 1.216, 13.017], [2.541, 7.408, 17.417], [4.406, 9.07, 23.196], [4.408, 6.63, 23.261], [7.928, 4.581, 19.488], [6.155, 9.034, 21.243], [4.406, 3.817, 23.207], [9.658, 6.308, 21.436], [4.406, 1.375, 23.253], [9.658, 9.037, 21.241], [6.159, 7.78, 22.829], [7.875, 0.598, 17.632], [4.267, 7.78, 19.329], [2.658, 9.031, 21.242], [2.58, 8.834, 19.05], [9.414, 3.042, 16.158], [6.626, 1.925, 18.442], [2.707, 2.37, 14.515], [0.907, 5.191, 21.737], [9.658, 7.778, 22.823], [0.909, 3.817, 23.209], [0.907, 1.374, 23.255], [0.955, 4.955, 19.597], [2.658, 7.78, 22.829], [2.657, 1.058, 21.437], [7.923, 9.852, 19.443], [4.429, 1.06, 17.844], [9.658, 2.524, 22.836], [6.158, 2.523, 22.834], [2.703, 10.343, 17.641], [1.01, 1.042, 17.788], [7.906, 3.816, 23.211], [7.411, 6.308, 15.347], [2.656, 3.781, 21.253], [4.355, 5.023, 19.668], [5.32, 4.423, 14.782], [4.406, -0.058, 21.722], [0.903, 6.63, 23.258], [6.157, 1.058, 21.44], [9.853, 3.654, 19.232], [2.674, 3.664, 19.095], [7.907, 1.375, 23.257], [4.449, 6.349, 17.898], [0.962, 7.76, 19.437], [5.81, 4.8, 17.618], [9.826, 10.011, 17.369], [0.906, 9.069, 23.195], [3.478, 3.758, 15.766], [7.908, -0.056, 21.723], [0.879, 10.268, 19.526], [4.429, 10.266, 19.592], [5.987, 8.914, 19.136], [2.658, 2.524, 22.832], [6.398, 7.26, 18.164], [3.054, 4.83, 17.486], [2.64, 2.369, 17.37], [6.501, 2.522, 14.918], [0.696, 6.321, 18.123], [2.038, 10.192, 14.608], [9.995, 4.306, 14.784], [7.814, 5.772, 17.422], [10.386, 9.983, 14.82], [10.45, 4.222, 12.021], [7.63, 3.76, 16.151], [2.237, 5.007, 14.912], [9.448, 6.233, 14.528], [7.616, 8.017, 12.161], [0.746, 3.203, 13.553], [2.307, 7.16, 15.152], [9.322, 2.043, 18.128], [1.018, 2.445, 19.271], [9.712, 1.564, 13.299]]}, "run_times": ["melt and quench of 2 cells with the learned potential PET-MAD, 64 runs (163 atoms): 2,110 to 5,695 s each on 4 vCPUs (AMD EPYC, Intel Xeon).", "r²SCAN relaxation in VASP, 128 runs (163 atoms): 940 to 15,876 s each on 16 vCPUs (AMD EPYC, Intel Xeon).", "HSE06 single point in VASP, 4 runs (163 atoms): 1,570 to 2,206 s each on 16 vCPUs (AMD EPYC)."]}